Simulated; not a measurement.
{"defect": "interstitial Cl", "stack": "amorphous HfO₂ and amorphous SiO₂ between TiN(001) electrodes with 1.7 more O per nm²", "series": ["Interstitial Cl, in a stack of amorphous HfO₂ and amorphous SiO₂ between TiN(001) electrodes with 1.7 more O per nm², by its depth", "Interstitials at interface 1, in a stack of amorphous HfO₂ and amorphous SiO₂ between TiN(001) electrodes with 1.7 more O per nm², by the element"], "model": "The clean cell has 311 atoms and an area of 116 Å², with sides of 10.8 and 10.8 Å. It repeats the electrode and the oxide with no vacuum, so it's a shorted capacitor with two interfaces, whose outer planes of metal are 23.0 Å apart. The amorphous HfO₂ lies at interface 1 and reaches 12.2 Å from it, and the amorphous SiO₂ at interface 2. The electrode is 5 atomic planes of rock-salt TiN(001). It has r²SCAN's lattice. The oxide has 2 O atoms beyond its formula for each interface. So thin a glass lies partly in layers along the electrodes. The clean stack has fields of its own, which a charged defect feels: its bands fall towards the boundary between the oxides from both sides, by about 1.2 eV through the SiO₂. The learned potential PET-MAD melted the oxide and cooled it over 19 ps to its bulk's density, with springs that kept the electrode whole, the silica fully bonded and the layers from mixing. r²SCAN took the lowest of 3 such stacks, tried 56 local disturbances on it (none of the last round lowered it by over 0.06 eV), and relaxed its atoms and period. It is one model, and a real interface has many structures. A barrier comes from a straight line through the oxide's inner potentials, extended towards the metal, though in a glass they can bend. ", "method": "Plane-wave PAW DFT, with waves that fade out about a cutoff of 510 eV and end at 561, a shifted 2×2×1 k-mesh and 0.2 eV of Gaussian smearing, extrapolated to none. The meta-GGA r²SCAN relaxed all the atoms. The screened hybrid HSE06, the meta-GGA LAK and the GGA PBEsol are single points on its structures. Each functional's last run had a search for lower electronic states, and a free spin unless a note says otherwise. A hybrid gives the oxide the widest gap of these, and is the least suited to the metal. The learned potential PET-MAD tried it in 14 voids of this region, and relaxed 29 more starts around the best. r²SCAN relaxed 2 of the resulting forms. Before r²SCAN's lowest form was chosen, another learned potential relaxed 64 distortions of the best so far, and r²SCAN relaxed 1 of the new forms that it gave. The lattice is the clean stack's. Every formation energy includes r²SCAN's step to a 4×4×1 mesh, which is +0.02 eV. The oxide's band edges are its bulk's in the same functional, lined up by the potential at its inner atoms. A glass's lie in the tails of its bands. The cell is neutral, so any charge on the defect comes from the electrodes, whose Fermi level sets it. Every value is for this cell's 8.6 × 10¹³ defects per cm², with no correction to a lone defect. Inside the oxide that density favours smaller charges, lowers a positive defect's levels and raises a negative one's. No value has vibrations or temperature.", "known_errors": "Against 10 measured barriers for electrons, in stacks with stoichiometric interfaces, HSE06 was 1.34 eV off on average (42% of their size), mostly too low. That failed our check, as it did no better between like cases than predicting no change. Against 8 measured barriers for electrons, in stacks with oxidised interfaces, HSE06 was 0.80 eV off on average (25% of their size), mostly too low. That failed our check, as it did no better between like cases than predicting no change. A defect's shift of the barrier had the measured sign in 9 of 9 cases in HSE06, as a median over sites, though 7 of those medians were under 0.1 eV. No formation energy or size of a shift was checked. Where this model's barriers differ from a real gate's, a defect inside the oxide can take another charge there, and its energy differs by about its charge times that. In r²SCAN, doubling the cell's area (at one k-point) lowered the formation energies of charged defects inside the oxide by 0.07 to 0.21 eV in HfO₂ (four cases, averaging 3.5% of their mean size) and by 0.4 to 0.5 eV in SiO₂ (three, 23%). It moved two in amorphous Al₂O₃ by −0.1 and +0.7 eV, the second of which had rebuilt the small cell's glass, and two at an interface by up to 0.06 eV. A harder search, from other random starts, agreed within 0.02 eV in 22 of 23 sampled cases, and lowered one O vacancy in a glass by 1.4 eV (23%). Both used only PET-MAD. Further starts from another learned potential lowered 5 of 50 cases by over 0.1 eV, by a median of 0.4 eV (19%) and up to 4.8, and the method says whether this case had those. No search annealed, so a lower form can still be missed, above all in a glass.", "notes": ["In r²SCAN the bonding also changed over 5 Å from the defect (16 bonds), which is particular to this model, and the bands' shifts include that dipole. Atoms there moved by up to 1.2 Å, so in another cell the energy could differ by half an eV or more."], "conventions": "A formation energy exchanges atoms with Cl₂ molecules. Edges and peaks count from the Fermi level, and the near atoms' places from the defect, with z rising through the oxide from interface 1 to 2. The barrier runs from the Fermi level to the oxide's conduction edge. The bands' shift fades towards a far electrode because the two are shorted. The barrier's shift follows that of the bands back to the nearer interface, and a positive one raises the electrode's effective work function. A peak is one in the density of Kohn–Sham states on the oxide's atoms near the defect, between −5 and +2.8 eV, and isn't a charge transition level. An orbital of both spins that lay wholly on those atoms would count as two states.", "formation_energy_eV": {"HSE06": -2.13, "LAK": -2.29, "r²SCAN": -2.36, "PBEsol": -2.13}, "shift_of_that_barrier_eV": {"HSE06": 0.5, "LAK": 0.49, "r²SCAN": 0.48, "PBEsol": 0.45}, "agreement_of_the_functionals": {"formation_energy": "the same sign in all, with a spread of 0.23 eV, or 10% of its mean size", "shift_of_the_barrier": "the same sign in all, with a spread of 0.05 eV, or 10% of its mean size"}, "relaxed_structure": {"r²SCAN": {"bonds_angstrom": {"Cl312": {"Ti129": 2.44, "Hf201": 2.6, "Hf137": 2.74, "Hf199": 2.82}}, "new_bonds_between_host_atoms_angstrom": {"O134–Hf227": 2.8, "O135–Hf190": 2.19, "Hf136–O145": 2.12, "O142–Hf172": 2.21, "Hf149–O161": 2.05, "O150–Hf220": 2.15, "O151–Hf172": 2.15, "O151–Hf228": 2.21, "O154–Hf218": 2.12, "O175–Hf200": 2.01, "O180–Hf196": 2.83, "Hf182–O183": 2.32, "Hf182–O288": 2.16, "Hf200–O202": 2.24, "Hf220–O247": 2.42}, "broken_bonds_angstrom": {"N111–Hf199": 3.32, "Hf132–O232": 2.92, "O134–Hf220": 3.52, "O135–Hf172": 2.9, "Hf136–O142": 3.39, "Hf136–O161": 3.63, "O145–Hf218": 3.12, "O145–Hf235": 3.67, "O146–Hf182": 3.46, "O151–Hf196": 2.94, "O155–Hf205": 3.07, "Hf156–O223": 3.21, "Hf172–O189": 2.91, "O175–Hf201": 4.46, "O183–Hf200": 3.94, "O203–Hf204": 3.31}, "largest_move_of_a_host_atom_angstrom": {"within 5 Å": 2.61, "beyond": 1.21}, "near_atoms_angstrom": {"Cl312": [0.0, 0.0, 0.0], "Ti129": [-0.02, 0.22, -2.43], "Hf201": [-0.49, 2.56, 0.08], "Hf137": [0.43, 0.29, 2.69], "O203": [-0.7, 1.8, 1.95], "O175": [-1.32, 2.22], "Hf199": [-2.5, 0.86], "O224": [-1.7, -2.31, -0.38], "N127": [0.38, -1.79, -2.39], "O186": [1.8, -1.22, 2.23], "N121": [2.0, 0.68, -2.33], "O309": [2.78, -1.46, -0.17], "N111": [-2.13, -0.12, -2.32], "N122": [-0.51, 2.36, -2.14], "O308": [1.49, 2.86, -0.2], "O155": [2.26, 1.27, 2.1], "O213": [-2.68, 2.32, -0.18]}}}, "other_minima_without_the_electronic_search": {"r²SCAN": [{"eV_higher": 1.84, "bonded_to": "three Hf and one Ti"}]}, "electrons": {"HSE06": {"oxide_edges_nearest_the_defect_in_the_clean_stack_eV": {"valence": -4.19}, "those_edges_as_the_layer_of_defects_shifts_them_eV": {"valence": -4.0, "conduction": 1.55}, "peaks_that_it_adds_in_that_gap": "none found", "bader_electrons_gained_by_the_electrode": -0.51, "bader_charges": {"Cl312": -0.73, "Ti129": 1.89, "Hf201": 2.65, "Hf137": 2.75, "Hf199": 2.72}, "their_changes_from_the_clean_stack": {"Ti129": 0.01, "Hf201": 0.03, "Hf137": -0.03, "Hf199": 0.02}, "spin_on_the_near_atoms_muB": 0.0, "shift_of_the_oxide's_bands_eV_by_distance_from_that_interface": {"5 Å": 0.26, "8 Å": 0.38, "11 Å": 0.51, "15 Å": 0.44, "19 Å": 0.18}}, "LAK": {"oxide_edges_nearest_the_defect_in_the_clean_stack_eV": {"valence": -3.5}, "those_edges_as_the_layer_of_defects_shifts_them_eV": {"valence": -3.29, "conduction": 1.29}, "peaks_that_it_adds_in_that_gap": "none found", "bader_electrons_gained_by_the_electrode": -0.5, "bader_charges": {"Cl312": -0.75, "Ti129": 1.91, "Hf201": 2.67, "Hf137": 2.75, "Hf199": 2.73}, "their_changes_from_the_clean_stack": {"Ti129": 0.02, "Hf201": 0.01, "Hf137": -0.02, "Hf199": 0.02}, "spin_on_the_near_atoms_muB": 0.0, "shift_of_the_oxide's_bands_eV_by_distance_from_that_interface": {"5 Å": 0.26, "8 Å": 0.38, "11 Å": 0.5, "15 Å": 0.43, "19 Å": 0.17}}, "r²SCAN": {"oxide_edges_nearest_the_defect_in_the_clean_stack_eV": {"valence": -3.35}, "those_edges_as_the_layer_of_defects_shifts_them_eV": {"valence": -3.16, "conduction": 1.28}, "peaks_that_it_adds_in_that_gap": "none found", "bader_electrons_gained_by_the_electrode": -0.49, "bader_charges": {"Cl312": -0.73, "Ti129": 1.85, "Hf201": 2.61, "Hf137": 2.7, "Hf199": 2.67}, "their_changes_from_the_clean_stack": {"Ti129": 0.01, "Hf201": 0.02, "Hf137": -0.03, "Hf199": 0.02}, "spin_on_the_near_atoms_muB": 0.0, "shift_of_the_oxide's_bands_eV_by_distance_from_that_interface": {"5 Å": 0.26, "8 Å": 0.37, "11 Å": 0.49, "15 Å": 0.42, "19 Å": 0.17}}, "PBEsol": {"oxide_edges_nearest_the_defect_in_the_clean_stack_eV": {"valence": -2.92}, "those_edges_as_the_layer_of_defects_shifts_them_eV": {"valence": -2.75, "conduction": 1.14}, "peaks_that_it_adds_in_that_gap": "none found", "bader_electrons_gained_by_the_electrode": -0.45, "bader_charges": {"Cl312": -0.69, "Ti129": 1.74, "Hf201": 2.49, "Hf137": 2.59, "Hf199": 2.56}, "their_changes_from_the_clean_stack": {"Ti129": 0.0, "Hf201": 0.02, "Hf137": -0.03, "Hf199": 0.03}, "spin_on_the_near_atoms_muB": 0.0, "shift_of_the_oxide's_bands_eV_by_distance_from_that_interface": {"5 Å": 0.24, "8 Å": 0.34, "11 Å": 0.45, "15 Å": 0.39, "19 Å": 0.15}}}, "run_times": ["survey of an interstitial's places with the learned potential PET-MAD (312 atoms): 202 s on 16 vCPUs (Intel Xeon).", "search of the defect's forms with the learned potential PET-MAD (312 atoms): 618 s on 16 vCPUs (AMD EPYC).", "relaxation with r²SCAN, 5 runs (311 to 312 atoms): 142 to 1,767 s each on 16 vCPUs (AMD EPYC, AMD EPYC 9755, Intel Xeon, Intel Xeon Platinum 8488C).", "single point with r²SCAN, 4 runs (311 to 312 atoms): 472 to 1,144 s each on 32 vCPUs (AMD EPYC, AMD EPYC 9755).", "relaxations with a learned potential, and not DFT (312 atoms): 7 s on one shared H100.", "single point with HSE06, 2 runs (311 to 312 atoms): 333 to 339 s each on one H100.", "run in the DFT code that needed a larger machine (312 atoms): 1,355 s on 60 vCPUs (Intel Xeon).", "single point with LAK, 2 runs (311 to 312 atoms): 738 to 1,797 s each on 32 vCPUs (AMD EPYC, Intel Xeon).", "single point with PBEsol, 2 runs (311 to 312 atoms): 500 to 742 s each on 32 vCPUs (AMD EPYC, Intel Xeon)."]}